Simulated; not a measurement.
{"material": "amorphous Ge₀.₇Hf₀.₃O₁.₇₁N₀.₁₉ on InP", "family": "amorphous insulators on silicon, germanium and other cubic channels", "design": {"channel": "InP", "host": "Ge", "guest": "Hf", "share": 0.3, "nitrogen": 0.1}, "what": "one periodic stack of amorphous Ge₀.₇Hf₀.₃O₁.₇₁N₀.₁₉ and InP(001), with two interfaces", "formula": "Hf16In48Ge37N12O100P40", "method": "A stack is periodic, with two abrupt interfaces on InP(001), and has no native oxide, interlayer, hydrogen or fixed charge. Both of the channel's faces end in In. The insulator has just enough extra anions to take the electrons of the faces' cut bonds. The insulator was melted and quenched between the faces by the learned potential PET-MAD, with every mass set to 25 u, under restraints that keep the channel whole, its back bonds free of anions, the anions apart and the film unpolarised. Then r²SCAN relaxed it for up to about eight steps at one k-point, with the channel's inner planes held, and lined up the two sides by the potentials at their atoms. The insulator's edges are medians over 6 cells of the glass alone, which PET-MAD quenched and r²SCAN relaxed. They are from PBE0 with 1/ε∞ of exact exchange, in one snapshot of PET-MAD's zero-point and 300 K vibrations. The channel's edges are HSE06's at r²SCAN's lattice, with the valence edge raised as spin–orbit coupling raises r²SCAN's. The code is our DFT code, but for the channel's lattice and spin–orbit shift and the glass's ε∞, which are VASP's.", "check_against_measurements": {"summary": "This method failed its check, against internal photoemission from one group on 12 channels and photoemission from seven groups on silicon. Between channels, a change in the insulator's conduction edge over the channel's valence edge was 0.68 eV off (root mean square), where 0.5 was allowed and predicting no change gives 0.70. A change of insulator was 0.69 eV off for electrons, against 0.64, and 0.87 for holes, against 0.92. Without silica, both were about twice as far off as predicting no change. Against internal photoemission, the conduction edges of insulators other than silica lay 0.5 eV too low on silicon, on average, and 0.5 eV too high on germanium. Barriers for holes were 0.7 eV too high on average, and Al₂O₃'s and HfO₂'s on silicon 0.9 to 2.3 eV too high. Nine of the alloy channels weren't compared, SiGe among them. The channel's gap, which the barrier for electrons subtracts, is unchecked, as are the density, the permittivity and the bonds.", "properties": {}}, "caveats": ["The potential feels no long-range field, and it sets where the ions near the interface end up, and so the interface's dipole. Melting eight pairs again in r²SCAN moved their mean barriers by up to 0.7 eV, and the standard errors leave that out.", "A stack has a gap if r²SCAN gives it over 0.3 eV at its one k-point. The others are averaged in, and the mean is unsound if they are the majority.", "By our own rule, a cell is partly crystallised if its cations' strongest Bragg peak is over half a perfect crystal's. Glassy ones have 0.15 to 0.4 of it, and some lie between.", "The hybrid's gaps of these glasses can miss those of real films by about 2 eV either way. Silica's is 9.9 eV against a measured 8.9 (Afanas'ev and Stesmans, 2000)."], "this_stack": {"electron_barrier_ev": 2.454, "hole_barrier_ev": 1.647, "r2scan_gap_at_one_k_point_ev": 0.024}, "mean_of_all_stacks": {"electron_barrier_ev": 1.763, "hole_barrier_ev": 2.338, "percent_with_a_gap": 60.0}, "partly_crystallised": false, "strongest_bragg_peak_of_the_cations": 0.189, "mean_atom_of_the_channel_faces": {"bonds_to_insulator_anions": 2.625, "bonds_to_insulator_cations": 0.312, "bonds_along_the_face": 0.0, "share_with_under_four_bonds": 0.0}, "largest_force_left_ev_angstrom": 0.135, "quench_ps": 13.8, "structure_from_learned_potential": {"lattice_angstrom": [[11.81, 0.0, 0.0], [0.0, 11.81, 0.0], [0.0, 0.0, 34.329]], "sites_fractional": [["In", 0.9865, 0.9819, 0.4218], ["In", 0.275, 0.2722, 0.44], ["In", 0.0077, 0.5255, 0.4235], ["In", 0.2558, 0.751, 0.4196], ["In", 0.4609, 0.9922, 0.4391], ["In", 0.774, 0.2793, 0.442], ["In", 0.5331, 0.5017, 0.4329], ["In", 0.7606, 0.7661, 0.4256], ["P", 0.1367, 0.3812, 0.3908], ["P", 0.3706, 0.1319, 0.3902], ["P", 0.1302, 0.8801, 0.3819], ["P", 0.3885, 0.614, 0.3858], ["P", 0.6364, 0.3664, 0.387], ["P", 0.8728, 0.1376, 0.391], ["P", 0.6182, 0.8924, 0.3917], ["P", 0.8771, 0.638, 0.3809], ["In", 0.0062, 0.256, 0.3468], ["In", 0.2575, 0.0109, 0.3431], ["In", 0.0051, 0.755, 0.3405], ["In", 0.2537, 0.5008, 0.3441], ["In", 0.5017, 0.2502, 0.3455], ["In", 0.7491, 0.0068, 0.3463], ["In", 0.5053, 0.7549, 0.346], ["In", 0.7503, 0.4997, 0.3438], ["P", 0.125, 0.125, 0.301], ["P", 0.375, 0.375, 0.301], ["P", 0.125, 0.625, 0.301], ["P", 0.375, 0.875, 0.301], ["P", 0.625, 0.125, 0.301], ["P", 0.875, 0.375, 0.301], ["P", 0.625, 0.625, 0.301], ["P", 0.875, 0.875, 0.301], ["In", 0.0, 0.0, 0.258], ["In", 0.25, 0.25, 0.258], ["In", 0.0, 0.5, 0.258], ["In", 0.25, 0.75, 0.258], ["In", 0.5, 0.0, 0.258], ["In", 0.75, 0.25, 0.258], ["In", 0.5, 0.5, 0.258], ["In", 0.75, 0.75, 0.258], ["P", 0.125, 0.375, 0.215], ["P", 0.375, 0.125, 0.215], ["P", 0.125, 0.875, 0.215], ["P", 0.375, 0.625, 0.215], ["P", 0.625, 0.375, 0.215], ["P", 0.875, 0.125, 0.215], ["P", 0.625, 0.875, 0.215], ["P", 0.875, 0.625, 0.215], ["In", 0.0, 0.25, 0.172], ["In", 0.25, 0.0, 0.172], ["In", 0.0, 0.75, 0.172], ["In", 0.25, 0.5, 0.172], ["In", 0.5, 0.25, 0.172], ["In", 0.75, 0.0, 0.172], ["In", 0.5, 0.75, 0.172], ["In", 0.75, 0.5, 0.172], ["P", 0.125, 0.125, 0.129], ["P", 0.375, 0.375, 0.129], ["P", 0.125, 0.625, 0.129], ["P", 0.375, 0.875, 0.129], ["P", 0.625, 0.125, 0.129], ["P", 0.875, 0.375, 0.129], ["P", 0.625, 0.625, 0.129], ["P", 0.875, 0.875, 0.129], ["In", 0.0044, 0.9921, 0.0842], ["In", 0.2527, 0.2484, 0.0855], ["In", 0.005, 0.4971, 0.0842], ["In", 0.2551, 0.746, 0.0842], ["In", 0.5092, 0.9881, 0.0829], ["In", 0.7505, 0.2516, 0.0861], ["In", 0.5077, 0.4942, 0.0862], ["In", 0.7522, 0.7493, 0.087], ["P", 0.1339, 0.3718, 0.0394], ["P", 0.3779, 0.1216, 0.0412], ["P", 0.1232, 0.8563, 0.0389], ["P", 0.3832, 0.6148, 0.0425], ["P", 0.6437, 0.3885, 0.042], ["P", 0.8736, 0.1227, 0.0453], ["P", 0.6338, 0.8572, 0.0398], ["P", 0.8832, 0.6338, 0.0455], ["In", 0.0026, 0.2389, 0.0017], ["In", 0.2258, 0.0116, 0.0034], ["In", 0.9728, 0.7528, 0.9891], ["In", 0.2647, 0.4959, 0.9961], ["In", 0.5099, 0.2608, 0.007], ["In", 0.7686, 0.9861, 0.999], ["In", 0.5146, 0.7072, 0.9937], ["In", 0.7765, 0.5257, 0.9932], ["N", 0.7142, 0.6356, 0.6343], ["O", 0.4697, 0.8833, 0.8075], ["O", 0.6663, 0.196, 0.4836], ["N", 0.023, 0.6955, 0.901], ["O", 0.2889, 0.5817, 0.6166], ["O", 0.3323, 0.8137, 0.5832], ["O", 0.3114, 0.8244, 0.8966], ["O", 0.0954, 0.1495, 0.5462], ["O", 0.705, 0.254, 0.8878], ["N", 0.2948, 0.0373, 0.8545], ["O", 0.7424, 0.2724, 0.653], ["Ge", 0.4373, 0.5664, 0.7175], ["Ge", 0.5228, 0.2494, 0.4923], ["O", 0.1306, 0.2038, 0.4645], ["O", 0.2308, 0.4834, 0.4887], ["N", 0.2586, 0.578, 0.8893], ["Ge", 0.7338, 0.2052, 0.6984], ["O", 0.9599, 0.2868, 0.7692], ["O", 0.969, 0.1059, 0.8774], ["Ge", 0.4809, 0.7997, 0.5772], ["O", 0.8679, 0.1438, 0.7056], ["N", 0.4314, 0.7035, 0.7483], ["O", 0.8886, 0.5571, 0.5731], ["O", 0.919, 0.9169, 0.9779], ["O", 0.9101, 0.019, 0.5494], ["Ge", 0.778, 0.2266, 0.607], ["O", 0.0897, 0.1047, 0.7264], ["O", 0.6578, 0.0431, 0.8881], ["O", 0.3696, 0.7753, 0.6601], ["Ge", 0.1506, 0.4587, 0.7178], ["O", 0.6318, 0.5994, 0.7883], ["O", 0.1206, 0.8515, 0.8432], ["O", 0.9787, 0.7995, 0.5247], ["Hf", 0.6548, 0.1276, 0.8331], ["O", 0.9421, 0.0592, 0.7838], ["O", 0.9227, 0.2055, 0.5988], ["O", 0.2666, 0.7117, 0.5131], ["O", 0.1066, 0.4912, 0.8353], ["O", 0.7422, 0.344, 0.5781], ["Hf", 0.5176, 0.7281, 0.8068], ["N", 0.3792, 0.8387, 0.4532], ["Ge", 0.1295, 0.5965, 0.919], ["Ge", 0.2456, 0.5218, 0.8408], ["Hf", 0.3691, 0.8527, 0.713], ["O", 0.6609, 0.4205, 0.4772], ["O", 0.8823, 0.595, 0.8474], ["O", 0.1807, 0.6264, 0.9659], ["O", 0.0281, 0.5701, 0.758], ["O", 0.6769, 0.7212, 0.701], ["Ge", 0.9503, 0.3866, 0.9352], ["O", 0.4231, 0.03, 0.9244], ["Ge", 0.2318, 0.2873, 0.7968], ["Hf", 0.3872, 0.0437, 0.7979], ["Ge", 0.2816, 0.6622, 0.76], ["O", 0.8915, 0.8568, 0.4514], ["O", 0.8968, 0.6169, 0.9562], ["Ge", 0.7726, 0.621, 0.6834], ["Ge", 0.7585, 0.624, 0.8175], ["O", 0.6965, 0.2845, 0.738], ["O", 0.1255, 0.2251, 0.8231], ["O", 0.866, 0.4335, 0.4473], ["O", 0.8914, 0.3892, 0.9826], ["Hf", 0.7441, 0.8831, 0.8747], ["O", 0.5992, 0.357, 0.8178], ["O", 0.4482, 0.1261, 0.4802], ["O", 0.1037, 0.9354, 0.9098], ["O", 0.4855, 0.5879, 0.6705], ["O", 0.5123, 0.4197, 0.6093], ["Ge", 0.6077, 0.3985, 0.5694], ["O", 0.3808, 0.4911, 0.5516], ["Hf", 0.7699, 0.1131, 0.5259], ["O", 0.5688, 0.8584, 0.6107], ["O", 0.7866, 0.2214, 0.8197], ["O", 0.6754, 0.6186, 0.4443], ["Ge", 0.9494, 0.694, 0.7439], ["Ge", 0.7528, 0.6123, 0.5849], ["O", 0.8038, 0.467, 0.7973], ["Ge", 0.3628, 0.6878, 0.8963], ["O", 0.3958, 0.3871, 0.9727], ["N", 0.5637, 0.2409, 0.949], ["O", 0.6771, 0.536, 0.8651], ["O", 0.7278, 0.9164, 0.7512], ["O", 0.4138, 0.9962, 0.7389], ["O", 0.4445, 0.5987, 0.481], ["O", 0.8959, 0.2014, 0.4958], ["O", 0.7651, 0.9654, 0.5008], ["O", 0.3299, 0.2382, 0.9125], ["O", 0.913, 0.6633, 0.6951], ["O", 0.6502, 0.5338, 0.554], ["O", 0.2361, 0.9783, 0.7833], ["Hf", 0.9881, 0.4402, 0.7979], ["O", 0.4729, 0.6695, 0.8608], ["Ge", 0.5204, 0.9309, 0.9411], ["Ge", 0.4457, 0.3213, 0.9294], ["Ge", 0.9637, 0.1581, 0.7431], ["O", 0.4425, 0.8598, 0.9758], ["O", 0.2963, 0.632, 0.8103], ["Ge", 0.1618, 0.6161, 0.4982], ["O", 0.0173, 0.0064, 0.4821], ["O", 0.625, 0.0201, 0.9623], ["O", 0.9337, 0.351, 0.8466], ["O", 0.8094, 0.1144, 0.9485], ["O", 0.22, 0.7853, 0.7415], ["N", 0.4244, 0.3612, 0.469], ["Ge", 0.4222, 0.5339, 0.5992], ["Hf", 0.5705, 0.7363, 0.6564], ["O", 0.2094, 0.9346, 0.6891], ["O", 0.0768, 0.4576, 0.924], ["O", 0.5942, 0.8333, 0.9093], ["N", 0.4768, 0.1783, 0.8496], ["Ge", 0.0399, 0.1513, 0.4991], ["O", 0.3378, 0.2047, 0.7796], ["Hf", 0.592, 0.9927, 0.7329], ["O", 0.6765, 0.7559, 0.8346], ["O", 0.7487, 0.9844, 0.8267], ["Ge", 0.9163, 0.6632, 0.5364], ["O", 0.8944, 0.8297, 0.841], ["O", 0.5056, 0.4561, 0.7401], ["Hf", 0.6655, 0.4398, 0.7566], ["O", 0.5324, 0.3, 0.5402], ["O", 0.1592, 0.3906, 0.7691], ["Hf", 0.9717, 0.0541, 0.9323], ["O", 0.6424, 0.6063, 0.9622], ["O", 0.6378, 0.0966, 0.6925], ["Hf", 0.8546, 0.8936, 0.7861], ["Ge", 0.1387, 0.9249, 0.6446], ["Ge", 0.0048, 0.0898, 0.5828], ["O", 0.3266, 0.3896, 0.8276], ["O", 0.1445, 0.7832, 0.6295], ["Ge", 0.6738, 0.1484, 0.9272], ["Ge", 0.4009, 0.7467, 0.4935], ["Ge", 0.474, 0.3313, 0.8438], ["O", 0.4995, 0.8017, 0.5266], ["N", 0.9892, 0.8398, 0.7503], ["O", 0.8646, 0.6218, 0.4877], ["N", 0.0732, 0.036, 0.6241], ["O", 0.1222, 0.6503, 0.4492], ["O", 0.8461, 0.4588, 0.9066], ["O", 0.5675, 0.0842, 0.7844], ["Hf", 0.612, 0.6482, 0.904], ["O", 0.0559, 0.5943, 0.5303], ["N", 0.2794, 0.5485, 0.7248], ["Ge", 0.7641, 0.525, 0.4723], ["O", 0.7706, 0.7173, 0.9028], ["O", 0.4527, 0.6517, 0.9346], ["O", 0.5017, 0.6597, 0.5974], ["Ge", 0.9057, 0.9103, 0.5037], ["O", 0.8327, 0.7053, 0.7782], ["Ge", 0.2175, 0.922, 0.8737], ["Ge", 0.3737, 0.4762, 0.5022], ["Ge", 0.0052, 0.8368, 0.8774], ["O", 0.9951, 0.246, 0.9385], ["Hf", 0.1256, 0.9456, 0.7449], ["Ge", 0.885, 0.6189, 0.9013], ["Hf", 0.7626, 0.3803, 0.8542], ["Ge", 0.3804, 0.1191, 0.8863], ["O", 0.0956, 0.0921, 0.9755], ["O", 0.8905, 0.9145, 0.9043], ["O", 0.5307, 0.8711, 0.695], ["O", 0.4772, 0.4089, 0.8886], ["O", 0.7485, 0.5, 0.712], ["O", 0.7098, 0.1214, 0.5791], ["Ge", 0.282, 0.7301, 0.6224], ["O", 0.7809, 0.7288, 0.5533], ["Hf", 0.9593, 0.1862, 0.8296]]}, "structure_after_r2scan": {"lattice_angstrom": [[11.81, 0.0, 0.0], [0.0, 11.81, 0.0], [0.0, 0.0, 34.329]], "sites_fractional": [["In", 0.9859, 0.9822, 0.4231], ["In", 0.2646, 0.2689, 0.4403], ["In", 0.0065, 0.5205, 0.4207], ["In", 0.2498, 0.748, 0.4195], ["In", 0.4541, 0.9877, 0.4411], ["In", 0.7708, 0.2778, 0.4455], ["In", 0.5261, 0.4955, 0.4326], ["In", 0.76, 0.7606, 0.4297], ["P", 0.1353, 0.3766, 0.3894], ["P", 0.3679, 0.1296, 0.3915], ["P", 0.1276, 0.8809, 0.3821], ["P", 0.3852, 0.6122, 0.3861], ["P", 0.6356, 0.3619, 0.3877], ["P", 0.8693, 0.1364, 0.3924], ["P", 0.617, 0.8888, 0.3945], ["P", 0.8731, 0.6378, 0.3811], ["In", 0.0023, 0.2513, 0.3468], ["In", 0.257, 0.0098, 0.3432], ["In", 0.0034, 0.7538, 0.3409], ["In", 0.2526, 0.4995, 0.3436], ["In", 0.4997, 0.2474, 0.3461], ["In", 0.7466, 0.0038, 0.3477], ["In", 0.5055, 0.7538, 0.3471], ["In", 0.7476, 0.4973, 0.3444], ["P", 0.125, 0.125, 0.301], ["P", 0.375, 0.375, 0.301], ["P", 0.125, 0.625, 0.301], ["P", 0.375, 0.875, 0.301], ["P", 0.625, 0.125, 0.301], ["P", 0.875, 0.375, 0.301], ["P", 0.625, 0.625, 0.301], ["P", 0.875, 0.875, 0.301], ["In", 0.0, 0.0, 0.258], ["In", 0.25, 0.25, 0.258], ["In", 0.0, 0.5, 0.258], ["In", 0.25, 0.75, 0.258], ["In", 0.5, 0.0, 0.258], ["In", 0.75, 0.25, 0.258], ["In", 0.5, 0.5, 0.258], ["In", 0.75, 0.75, 0.258], ["P", 0.125, 0.375, 0.215], ["P", 0.375, 0.125, 0.215], ["P", 0.125, 0.875, 0.215], ["P", 0.375, 0.625, 0.215], ["P", 0.625, 0.375, 0.215], ["P", 0.875, 0.125, 0.215], ["P", 0.625, 0.875, 0.215], ["P", 0.875, 0.625, 0.215], ["In", 0.0, 0.25, 0.172], ["In", 0.25, 0.0, 0.172], ["In", 0.0, 0.75, 0.172], ["In", 0.25, 0.5, 0.172], ["In", 0.5, 0.25, 0.172], ["In", 0.75, 0.0, 0.172], ["In", 0.5, 0.75, 0.172], ["In", 0.75, 0.5, 0.172], ["P", 0.125, 0.125, 0.129], ["P", 0.375, 0.375, 0.129], ["P", 0.125, 0.625, 0.129], ["P", 0.375, 0.875, 0.129], ["P", 0.625, 0.125, 0.129], ["P", 0.875, 0.375, 0.129], ["P", 0.625, 0.625, 0.129], ["P", 0.875, 0.875, 0.129], ["In", 0.0042, 0.9931, 0.0829], ["In", 0.251, 0.2486, 0.0849], ["In", 0.0031, 0.4961, 0.0846], ["In", 0.2445, 0.7548, 0.0843], ["In", 0.5026, 0.9938, 0.0829], ["In", 0.7506, 0.2518, 0.0858], ["In", 0.5011, 0.4984, 0.0866], ["In", 0.75, 0.7513, 0.0873], ["P", 0.1272, 0.3711, 0.0396], ["P", 0.3685, 0.1186, 0.0408], ["P", 0.123, 0.8663, 0.0362], ["P", 0.3636, 0.6141, 0.0455], ["P", 0.6355, 0.3883, 0.0434], ["P", 0.8675, 0.1185, 0.0446], ["P", 0.623, 0.8569, 0.0411], ["P", 0.8817, 0.6342, 0.0473], ["In", 0.0083, 0.2266, 0.0025], ["In", 0.2453, 0.9985, 0.9905], ["In", 0.9693, 0.7497, 0.9898], ["In", 0.2436, 0.5075, 0.9955], ["In", 0.4945, 0.265, 0.0092], ["In", 0.7512, 0.9851, 0.9987], ["In", 0.4898, 0.7169, 0.9993], ["In", 0.7598, 0.5252, 0.9979], ["N", 0.6963, 0.6235, 0.6351], ["O", 0.4226, 0.8694, 0.8144], ["O", 0.6512, 0.1864, 0.4835], ["N", 0.9812, 0.6827, 0.8995], ["O", 0.2724, 0.5705, 0.6179], ["O", 0.3107, 0.8031, 0.5837], ["O", 0.2746, 0.8211, 0.9037], ["O", 0.0745, 0.1606, 0.5479], ["O", 0.6823, 0.2478, 0.8896], ["N", 0.2611, 0.0307, 0.8606], ["O", 0.7081, 0.2518, 0.6534], ["Ge", 0.4174, 0.5605, 0.7208], ["Ge", 0.5097, 0.2412, 0.4934], ["O", 0.1158, 0.2087, 0.4652], ["O", 0.2206, 0.4765, 0.4866], ["N", 0.2236, 0.5784, 0.8924], ["Ge", 0.7015, 0.1939, 0.7002], ["O", 0.9317, 0.2779, 0.7696], ["O", 0.9427, 0.0974, 0.8791], ["Ge", 0.4594, 0.7919, 0.5783], ["O", 0.8337, 0.1299, 0.7081], ["N", 0.404, 0.6955, 0.7516], ["O", 0.8749, 0.5501, 0.5719], ["O", 0.9049, 0.9141, 0.9794], ["O", 0.8983, 0.0169, 0.5498], ["Ge", 0.758, 0.2153, 0.6079], ["O", 0.0566, 0.0914, 0.728], ["O", 0.6163, 0.0395, 0.8929], ["O", 0.3471, 0.7647, 0.6607], ["Ge", 0.1451, 0.4351, 0.7168], ["O", 0.5995, 0.5886, 0.7957], ["O", 0.0856, 0.8432, 0.8465], ["O", 0.9695, 0.7972, 0.528], ["Hf", 0.6214, 0.1277, 0.8373], ["O", 0.9063, 0.0569, 0.7869], ["O", 0.9032, 0.1903, 0.6056], ["O", 0.2557, 0.7023, 0.5125], ["O", 0.0773, 0.4884, 0.8357], ["O", 0.7276, 0.3403, 0.5824], ["Hf", 0.4753, 0.7177, 0.8128], ["N", 0.3714, 0.8339, 0.4541], ["Ge", 0.0913, 0.5932, 0.9202], ["Ge", 0.2152, 0.5171, 0.8442], ["Hf", 0.3409, 0.8384, 0.7141], ["O", 0.6676, 0.4116, 0.4796], ["O", 0.8173, 0.5772, 0.8516], ["O", 0.1349, 0.6359, 0.9679], ["O", 0.9906, 0.5708, 0.7644], ["O", 0.6734, 0.7395, 0.6966], ["Ge", 0.9279, 0.3807, 0.9398], ["O", 0.3742, 0.0297, 0.9343], ["Ge", 0.2015, 0.2824, 0.7994], ["Hf", 0.3466, 0.0321, 0.8028], ["Ge", 0.2553, 0.6506, 0.7626], ["O", 0.8956, 0.8531, 0.4524], ["O", 0.8633, 0.6224, 0.9592], ["Ge", 0.7553, 0.6214, 0.6845], ["Ge", 0.7261, 0.6421, 0.817], ["O", 0.6718, 0.2838, 0.7377], ["O", 0.0912, 0.228, 0.8256], ["O", 0.8694, 0.434, 0.4484], ["O", 0.878, 0.3893, 0.9878], ["Hf", 0.7044, 0.8799, 0.8793], ["O", 0.5671, 0.3508, 0.8229], ["O", 0.4334, 0.1177, 0.4835], ["O", 0.0679, 0.922, 0.9135], ["O", 0.4765, 0.5878, 0.6758], ["O", 0.4937, 0.414, 0.6095], ["Ge", 0.5944, 0.3928, 0.5708], ["O", 0.3593, 0.4859, 0.5507], ["Hf", 0.7551, 0.1018, 0.5246], ["O", 0.5452, 0.8537, 0.6121], ["O", 0.7541, 0.2171, 0.8218], ["O", 0.6694, 0.6079, 0.4417], ["Ge", 0.9226, 0.6934, 0.7469], ["Ge", 0.7396, 0.6053, 0.5853], ["O", 0.778, 0.4515, 0.7973], ["Ge", 0.3289, 0.6854, 0.9027], ["O", 0.3715, 0.3892, 0.9766], ["N", 0.5353, 0.2429, 0.9505], ["O", 0.6305, 0.5074, 0.8841], ["O", 0.6921, 0.9169, 0.7566], ["O", 0.3759, 0.9773, 0.7441], ["O", 0.4383, 0.5925, 0.482], ["O", 0.8795, 0.1973, 0.4959], ["O", 0.7585, 0.9533, 0.5001], ["O", 0.2922, 0.2345, 0.9199], ["O", 0.8958, 0.6563, 0.6977], ["O", 0.6345, 0.5292, 0.5559], ["O", 0.1932, 0.9756, 0.7892], ["Hf", 0.9582, 0.4306, 0.7978], ["O", 0.4422, 0.6659, 0.8689], ["Ge", 0.4883, 0.9378, 0.9472], ["Ge", 0.4116, 0.3195, 0.9328], ["Ge", 0.9321, 0.1483, 0.7448], ["O", 0.4053, 0.8714, 0.9834], ["O", 0.2787, 0.6228, 0.8133], ["Ge", 0.1504, 0.6086, 0.4966], ["O", 0.012, 0.0073, 0.4841], ["O", 0.5916, 0.0265, 0.9684], ["O", 0.9042, 0.3488, 0.8484], ["O", 0.7815, 0.1073, 0.95], ["O", 0.1921, 0.7746, 0.7455], ["N", 0.4177, 0.3552, 0.4692], ["Ge", 0.4031, 0.5256, 0.5976], ["Hf", 0.5493, 0.736, 0.6578], ["O", 0.1843, 0.9202, 0.6902], ["O", 0.0559, 0.4507, 0.9291], ["O", 0.558, 0.8347, 0.918], ["N", 0.4438, 0.177, 0.8575], ["Ge", 0.0265, 0.1544, 0.4999], ["O", 0.3066, 0.195, 0.7845], ["Hf", 0.5542, 0.9866, 0.7383], ["O", 0.6381, 0.7597, 0.836], ["O", 0.7181, 0.9846, 0.8325], ["Ge", 0.9037, 0.6609, 0.5368], ["O", 0.8542, 0.8167, 0.8431], ["O", 0.4791, 0.4494, 0.7449], ["Hf", 0.6426, 0.4347, 0.759], ["O", 0.5204, 0.296, 0.5409], ["O", 0.1347, 0.3833, 0.7688], ["Hf", 0.9501, 0.0492, 0.9341], ["O", 0.6123, 0.6061, 0.971], ["O", 0.5964, 0.093, 0.6986], ["Hf", 0.8218, 0.8981, 0.79], ["Ge", 0.1177, 0.9147, 0.6446], ["Ge", 0.9914, 0.0878, 0.5836], ["O", 0.2938, 0.385, 0.8301], ["O", 0.1228, 0.7711, 0.6305], ["Ge", 0.6461, 0.1498, 0.9292], ["Ge", 0.3908, 0.7393, 0.4936], ["Ge", 0.4398, 0.3284, 0.8483], ["O", 0.4845, 0.7953, 0.5283], ["N", 0.959, 0.8395, 0.7547], ["O", 0.8415, 0.6331, 0.4886], ["N", 0.0758, 0.0326, 0.6215], ["O", 0.1155, 0.6465, 0.4476], ["O", 0.8257, 0.453, 0.9108], ["O", 0.528, 0.0732, 0.7905], ["Hf", 0.5748, 0.6332, 0.9136], ["O", 0.0394, 0.5864, 0.5269], ["N", 0.2583, 0.5395, 0.7259], ["Ge", 0.7615, 0.5215, 0.4708], ["O", 0.7274, 0.7119, 0.9057], ["O", 0.4101, 0.6487, 0.9435], ["O", 0.481, 0.6528, 0.5989], ["Ge", 0.9029, 0.9073, 0.5041], ["O", 0.7958, 0.7087, 0.7776], ["Ge", 0.1811, 0.9139, 0.8776], ["Ge", 0.3633, 0.4704, 0.5011], ["Ge", 0.9662, 0.828, 0.8792], ["O", 0.97, 0.238, 0.9415], ["Hf", 0.0998, 0.935, 0.7462], ["Ge", 0.8422, 0.6129, 0.9056], ["Hf", 0.7323, 0.3863, 0.8566], ["Ge", 0.3417, 0.1178, 0.8922], ["O", 0.0921, 0.0824, 0.9732], ["O", 0.8545, 0.9092, 0.9063], ["O", 0.5021, 0.8616, 0.6988], ["O", 0.4265, 0.4088, 0.8919], ["O", 0.7156, 0.511, 0.7156], ["O", 0.6931, 0.1153, 0.5772], ["Ge", 0.2609, 0.719, 0.6226], ["O", 0.7707, 0.7271, 0.557], ["Hf", 0.9246, 0.1836, 0.8324]]}, "definitions": "The barrier for holes is the channel's valence edge less the insulator's, and that for electrons is the insulator's conduction edge less the channel's. By our own rule, the glass's valence edge passes over one filled level for every 20 anions, which in oxides usually puts it 0.2 to 0.7 eV under the highest, and with nitrogen can put it further. Its conduction edge passes over up to as many empty levels that are spread over fewer than ten atoms.", "run_times": ["r²SCAN and HSE06 on the channel's crystal in our DFT code (8 atoms): 28 s on 16 vCPUs (AMD EPYC).", "melt, quench and vibrations of the glass with PET-MAD, 6 runs (116 atoms): 2,108 to 3,482 s each on 4 vCPUs (AMD EPYC).", "r²SCAN relaxation of the glass in our DFT code, 6 runs (116 atoms): 373 to 1,327 s each on 16 vCPUs (AMD EPYC, Intel Xeon).", "levels of the glass in our DFT code, once with HSE06 and twice with dielectric-dependent PBE0, 6 runs (116 atoms): 605 to 1,160 s each on 16 vCPUs (AMD EPYC, Intel Xeon).", "melt and quench of the insulator on the channel with PET-MAD, 10 runs (253 atoms): 965 to 2,109 s each on 16 vCPUs (AMD EPYC).", "r²SCAN relaxation of the stack in our DFT code, 10 runs (253 atoms): 334 to 861 s each on 16 vCPUs (AMD EPYC, Intel Xeon)."]}